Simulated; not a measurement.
{"formula": "Zn4Ga4Al3", "space_group": "P-1", "property": "relaxed structure and formation energy", "method": {"name": "r²SCAN", "program": "dft", "known_error": "On alloys and other crystals with few anions or none in our tests, it missed measured formation enthalpies by 0.05 eV per atom and volumes by 1.5% on average. Its competing phases and elements may have used any of our builds. Put on one zero, their energies agreed within 0.13 meV per atom in nine of ten, but about one magnetic run in fifty ended in another state."}, "notes": ["The hull is built from a list of measured and predicted phases of these elements, in the same method. Most of those were relaxed by a learned potential and then loosely by DFT, which in a few left the potential's cell as it was.", "The states at the Fermi level are averaged over about 0.1 eV.", "A label such as Zn1 counts that element's sites, in the structure's order.", "The crystal's structure is within 0.1 Å of space group C2/m.", "The formation energy is relative to hcp Zn, α-Ga and fcc Al.", "Our list of phases has no other structure of this formula, so none was compared."], "caution": "Some of these results are doubtful; see the notes after them.", "structure": {"cell": {"a": 2.814, "b": 7.348, "c": 9.295, "alpha": 105.74, "beta": 90.15, "gamma": 100.5}, "sites": [["Zn", "2i", 0.3413, 0.657, 0.9288], ["Zn", "2i", 0.4069, 0.8137, 0.4419], ["Ga", "2i", 0.2616, 0.5292, 0.6355], ["Ga", "2i", 0.4618, 0.9197, 0.7306], ["Al", "1a", 0, 0, 0], ["Al", "2i", 0.1307, 0.2722, 0.8155]], "relaxed_in": "r²SCAN", "before_relaxation": {"source": "a calculated one from the Alexandria database", "space_group": "P-1", "cell": {"a": 2.816, "b": 7.351, "c": 9.641, "alpha": 107.84, "beta": 91.87, "gamma": 95.95}, "sites": [["Zn", "2i", 0.459, 0.6459, 0.9215], ["Zn", "2i", 0.4753, 0.817, 0.4348], ["Ga", "2i", 0.1127, 0.528, 0.6432], ["Ga", "2i", 0.4642, 0.9111, 0.7259], ["Al", "1a", 0, 0, 0], ["Al", "2i", 0.0461, 0.2743, 0.8224]]}}, "values": {"formation_energy_eV_per_atom": 0.078, "energy_above_hull_meV_per_atom": 78, "cohesive_energy_eV_per_atom": 2.47, "band_gap_eV": 0.0, "states_at_fermi_level_per_eV_per_atom": 0.32, "unenhanced_sommerfeld_coefficient_mJ_per_K2_per_mol_of_atoms": 0.77, "density_g_per_cm3": 5.68, "volume_Å3_per_atom": 16.51, "magnetic_order": "none", "dimensions_of_bonding": 3, "is_polar": false, "nearest_neighbours_Å": {"Zn–Ga": 2.58, "Zn–Al": 2.67}, "neighbours": {"Zn1": "2 Ga at 2.63 and 2.99 Å, 5 Al at 2.67 to 2.77 Å and 4 Zn (2 at 2.81, 1 at 3.21 and 1 at 3.29 Å)", "Zn2": "5 Ga at 2.58 to 3.08 Å, 3 Zn (1 at 2.61 and 2 at 2.81 Å) and 2 Al at 2.69 and 2.70 Å", "Ga1": "4 Zn at 2.63 to 3.08 Å, 5 Ga at 2.71 to 2.82 Å and 1 Al at 2.82 Å", "Ga2": "3 Zn (1 at 2.58, 1 at 2.83 and 1 at 2.99 Å), 3 Ga (1 at 2.71 and 2 at 2.81 Å) and 4 Al (2 at 2.79, 1 at 2.82 and 1 at 2.83 Å)", "Al1": "4 Zn (2 at 2.76 and 2 at 2.77 Å), 4 Ga at 2.79 Å and 4 Al (2 at 2.81 and 2 at 2.94 Å) [cuboctahedron]", "Al2": "5 Zn (1 at 2.67, 2 at 2.69 and 2 at 2.70 Å), 3 Al (2 at 2.81 and 1 at 2.94 Å) and 3 Ga (2 at 2.82 and 1 at 2.83 Å)"}, "lowest_mixture_of_other_formulas": [{"formula": "Ga", "share_of_atoms": 0.364}, {"formula": "Zn", "share_of_atoms": 0.364}, {"formula": "Al", "share_of_atoms": 0.273}], "energy_above_that_mixture_meV_per_atom": 78}, "notes_on_the_results": {"notes": ["DFT reaches this structure both by itself and after a learned potential has taken the relaxation's first steps. No distortion of lower symmetry was looked for, except any that an order of spins or orbitals brings, so the crystal may be unstable against one.", "The crystal's relaxation moved far from the starting structure.", "No lower state came from starting with parallel or opposed spins."]}, "run_times": {"relaxation_and_ground_state": ["The learned potential PET-MAD, first guess at the structure, which DFT may not use (11 atoms): 18 s on 4 vCPUs (AMD EPYC).", "r²SCAN single point, 2 runs (11 atoms, spin-polarised): 11 s (48 k-points) and 19 s (60 k-points) on 4 vCPUs (AMD EPYC).", "r²SCAN single point, 20 runs (light settings): from 7 s (11 atoms, 192 k-points) to 18 s (22 atoms, 96 k-points, spin-polarised) on 16 vCPUs (AMD EPYC), summing to 4.3 min.", "r²SCAN relaxation, 8 runs (11 atoms): from 12 s (96 k-points, 7 steps) to 47 s (528 k-points, 8 steps) on 16 vCPUs (AMD EPYC), summing to 3.6 min.", "r²SCAN single point with band energies (11 atoms, 264 k-points, bands at 674 k-points): 19 s on 16 vCPUs (AMD EPYC).", "Together these used 2.3 vCPU-hours."]}}